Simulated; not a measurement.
{"series": "N on the O site of amorphous Al₂O₃ in a stack of Al₂O₃ on GaN(0001), by its depth at interface 1, the Ga face, (0001), of GaN under Al₂O₃", "what_changes": "its depth, and with it the local bonds and strain, and the potential of any built-in field, which in a glass is an accident of this small cell", "about": "These values are gathered from the members' own records, and the series may have further members that aren't given here. A pair of members is compared in the methods that have both. The methods disagree on it if two put it in opposite orders, each by more than any stated margin, and it's otherwise too close to tell if one is within that margin. Signs are counted likewise. A percentage is null where the mean size is within the margin. Agreement between methods doesn't show that they're right.", "quantities": [{"quantity": "the level +5/+4, in eV over the valence edge of GaN", "methods_and_checks": ["Plane-wave PAW DFT, with waves that fade out about a cutoff of 510 eV and end at 561, the one k-point (¼, ¼, ¼) and 0.01 eV of Gaussian smearing. The meta-GGA r²SCAN and the screened hybrid HSE06 each relaxed all the atoms, at a fixed lattice. Each cell is a periodic stack of 200 to 350 atoms or so, and a charge's images are corrected for in a model of layered dielectrics. Each charge has the lowest form that a search found near that site with the charge kept at the defect. Where a level lies outside the stack's gap, one of its charges is only metastable, and may lie several eV over a form that gives its carrier to the bands. A layer's band edges are calculated apart, in the same functional on a k-mesh, and lined up by the potential at its inner atoms. They are the bulk material's, and lack a thin layer's confinement, though a monolayer's are those of the lone sheet. A crystal's have r²SCAN's shift from spin–orbit coupling, which nothing else has, and a glass's lie in the tails of its bands. Against 10 measured levels of dangling bonds at Si and SiC under SiO₂, HSE06 was 0.58 eV off on average (28% of the gap). That failed our check, as it did no better between like cases than predicting no change. On Si its +1/0 levels were on average 0.31 eV too low (28%), and its 0/−1 levels 0.13 eV too high (12%). On SiC those of a C adatom over a second-layer C, which may not be the measured centre, were 2.01 eV too high (62%). On the hollow site, which was tried afterwards, its +1/0 level was 0.43 eV too low (13%), and its 0/−1 level 0.92 eV too high (28%). Against 46 measured levels of main-group defects in bulk crystals, placed in the middle of such stacks' channels, HSE06 gave a value for 43, and was 0.13 eV off on average (7% of the gap). That missed our marks, but beat predicting no change between like cases. Against 24 measured levels of transition metals placed likewise, HSE06 was 0.18 eV off on average (13% of the gap). That passed our check. Against 9 measured levels in insulators, which are less surely assigned, HSE06 gave a value for 7, and was 0.54 eV off on average (8% of the insulator's calculated gap), mostly too low. That missed our marks, but beat predicting no change between like cases. Against 36 measured valence offsets at insulators, HSE06 was 0.73 eV off on average (36% of their size), mostly too low. That missed our marks, but beat predicting no change between like cases. HSE06's isotropic hyperfine couplings were a median of 22% from 9 measured ones. That missed our marks, but beat predicting no change between like cases. On Al₂O₃ on GaN(0001): The disorder of so small a cell leaves a built-in field of about 0.9 V/nm in the film, in HSE06, which shifts its levels with depth. The Al₂O₃ has partly ordered, following the crystal, with its O in five planes, so it is no true glass, though its band edges are taken as the glass's."], "members": [{"member": "0.8 Å into the amorphous Al₂O₃ from interface 1, the Ga face, (0001), of GaN under Al₂O₃ (at O157, which was bonded to two Al and one Ga)", "note": "In HSE06 these two charges are never the lowest together. In HSE06 these atoms have left their sites in the clean stack, by up to 1.8 Å: in charge +5 and +4, N286, O177, O206 and Al214; in charge +3 and +2, O206. The energies and levels of such a charge include that rearrangement. A cell of twice the area moves HSE06's energy of charge +4 by +0.20 eV, so the values aren't converged to better than that. In a cell of twice the area, charge +4 relaxed to other bonds, which is part of its change there.", "HSE06": 0.3}, {"member": "1.1 Å into the amorphous Al₂O₃ from interface 1, the Ga face, (0001), of GaN under Al₂O₃ (at O154, which was bonded to two Al and one Ga)", "note": "In HSE06 these two charges are never the lowest together. In HSE06 these atoms have left their sites in the clean stack, by up to 3.0 Å: in charge +5 and +4, O153, O267 and Al276; in charge +3, O267. The energies and levels of such a charge include that rearrangement. In charge +3 the atoms ended in different forms in HSE06 and r²SCAN, so part of their difference is one of structure. In a cell of twice the area, charge +3 relaxed to other bonds, which is part of its change there."}, {"member": "2.7 Å into the amorphous Al₂O₃ from interface 1, the Ga face, (0001), of GaN under Al₂O₃ (at O206, which was bonded to three Al)", "note": "In HSE06 these atoms have left their sites in the clean stack, by up to 2.4 Å: in charge +5, +4, +3 and +2, N286 and O217; in charge +1, N286, O217 and O246. The energies and levels of such a charge include that rearrangement. In charge +2 the atoms ended in different forms in HSE06 and r²SCAN, so part of their difference is one of structure. A cell of twice the area moves HSE06's energy of charge +5 by -0.23 eV, so the values aren't converged to better than that. In HSE06's charge +1 the atoms that have moved or rebonded reach nearly or right across the cell, so that form may need its own periodic images. ", "HSE06": -0.6, "HISS": -0.39, "TASK": -1.14}]}, {"quantity": "the level +5/+3, in eV over the valence edge of GaN", "methods_and_checks": ["Plane-wave PAW DFT, with waves that fade out about a cutoff of 510 eV and end at 561, the one k-point (¼, ¼, ¼) and 0.01 eV of Gaussian smearing. The meta-GGA r²SCAN and the screened hybrid HSE06 each relaxed all the atoms, at a fixed lattice. Each cell is a periodic stack of 200 to 350 atoms or so, and a charge's images are corrected for in a model of layered dielectrics. Each charge has the lowest form that a search found near that site with the charge kept at the defect. Where a level lies outside the stack's gap, one of its charges is only metastable, and may lie several eV over a form that gives its carrier to the bands. A layer's band edges are calculated apart, in the same functional on a k-mesh, and lined up by the potential at its inner atoms. They are the bulk material's, and lack a thin layer's confinement, though a monolayer's are those of the lone sheet. A crystal's have r²SCAN's shift from spin–orbit coupling, which nothing else has, and a glass's lie in the tails of its bands. Against 10 measured levels of dangling bonds at Si and SiC under SiO₂, HSE06 was 0.58 eV off on average (28% of the gap). That failed our check, as it did no better between like cases than predicting no change. On Si its +1/0 levels were on average 0.31 eV too low (28%), and its 0/−1 levels 0.13 eV too high (12%). On SiC those of a C adatom over a second-layer C, which may not be the measured centre, were 2.01 eV too high (62%). On the hollow site, which was tried afterwards, its +1/0 level was 0.43 eV too low (13%), and its 0/−1 level 0.92 eV too high (28%). Against 46 measured levels of main-group defects in bulk crystals, placed in the middle of such stacks' channels, HSE06 gave a value for 43, and was 0.13 eV off on average (7% of the gap). That missed our marks, but beat predicting no change between like cases. Against 24 measured levels of transition metals placed likewise, HSE06 was 0.18 eV off on average (13% of the gap). That passed our check. Against 9 measured levels in insulators, which are less surely assigned, HSE06 gave a value for 7, and was 0.54 eV off on average (8% of the insulator's calculated gap), mostly too low. That missed our marks, but beat predicting no change between like cases. Against 36 measured valence offsets at insulators, HSE06 was 0.73 eV off on average (36% of their size), mostly too low. That missed our marks, but beat predicting no change between like cases. HSE06's isotropic hyperfine couplings were a median of 22% from 9 measured ones. That missed our marks, but beat predicting no change between like cases. On Al₂O₃ on GaN(0001): The disorder of so small a cell leaves a built-in field of about 0.9 V/nm in the film, in HSE06, which shifts its levels with depth. The Al₂O₃ has partly ordered, following the crystal, with its O in five planes, so it is no true glass, though its band edges are taken as the glass's."], "members": [{"member": "0.8 Å into the amorphous Al₂O₃ from interface 1, the Ga face, (0001), of GaN under Al₂O₃ (at O157, which was bonded to two Al and one Ga)", "note": "In HSE06 these atoms have left their sites in the clean stack, by up to 1.8 Å: in charge +5 and +4, N286, O177, O206 and Al214; in charge +3 and +2, O206. The energies and levels of such a charge include that rearrangement. A cell of twice the area moves HSE06's energy of charge +4 by +0.20 eV, so the values aren't converged to better than that. In a cell of twice the area, charge +4 relaxed to other bonds, which is part of its change there."}, {"member": "4.7 Å into the amorphous Al₂O₃ from interface 1, the Ga face, (0001), of GaN under Al₂O₃ (at O207, which was bonded to three Al)", "note": "In HSE06 these atoms have left their sites in the clean stack, by up to 1.8 Å: in charge +5 and +3, N286. The energies and levels of such a charge include that rearrangement. In charge −1 the atoms ended in different forms in HSE06 and r²SCAN, so part of their difference is one of structure."}]}, {"quantity": "the level +4/+3, in eV over the valence edge of GaN", "methods_and_checks": ["Plane-wave PAW DFT, with waves that fade out about a cutoff of 510 eV and end at 561, the one k-point (¼, ¼, ¼) and 0.01 eV of Gaussian smearing. The meta-GGA r²SCAN and the screened hybrid HSE06 each relaxed all the atoms, at a fixed lattice. Each cell is a periodic stack of 200 to 350 atoms or so, and a charge's images are corrected for in a model of layered dielectrics. Each charge has the lowest form that a search found near that site with the charge kept at the defect. Where a level lies outside the stack's gap, one of its charges is only metastable, and may lie several eV over a form that gives its carrier to the bands. A layer's band edges are calculated apart, in the same functional on a k-mesh, and lined up by the potential at its inner atoms. They are the bulk material's, and lack a thin layer's confinement, though a monolayer's are those of the lone sheet. A crystal's have r²SCAN's shift from spin–orbit coupling, which nothing else has, and a glass's lie in the tails of its bands. Against 10 measured levels of dangling bonds at Si and SiC under SiO₂, HSE06 was 0.58 eV off on average (28% of the gap). That failed our check, as it did no better between like cases than predicting no change. On Si its +1/0 levels were on average 0.31 eV too low (28%), and its 0/−1 levels 0.13 eV too high (12%). On SiC those of a C adatom over a second-layer C, which may not be the measured centre, were 2.01 eV too high (62%). On the hollow site, which was tried afterwards, its +1/0 level was 0.43 eV too low (13%), and its 0/−1 level 0.92 eV too high (28%). Against 46 measured levels of main-group defects in bulk crystals, placed in the middle of such stacks' channels, HSE06 gave a value for 43, and was 0.13 eV off on average (7% of the gap). That missed our marks, but beat predicting no change between like cases. Against 24 measured levels of transition metals placed likewise, HSE06 was 0.18 eV off on average (13% of the gap). That passed our check. Against 9 measured levels in insulators, which are less surely assigned, HSE06 gave a value for 7, and was 0.54 eV off on average (8% of the insulator's calculated gap), mostly too low. That missed our marks, but beat predicting no change between like cases. Against 36 measured valence offsets at insulators, HSE06 was 0.73 eV off on average (36% of their size), mostly too low. That missed our marks, but beat predicting no change between like cases. HSE06's isotropic hyperfine couplings were a median of 22% from 9 measured ones. That missed our marks, but beat predicting no change between like cases. On Al₂O₃ on GaN(0001): The disorder of so small a cell leaves a built-in field of about 0.9 V/nm in the film, in HSE06, which shifts its levels with depth. The Al₂O₃ has partly ordered, following the crystal, with its O in five planes, so it is no true glass, though its band edges are taken as the glass's."], "members": [{"member": "0.8 Å into the amorphous Al₂O₃ from interface 1, the Ga face, (0001), of GaN under Al₂O₃ (at O157, which was bonded to two Al and one Ga)", "note": "In HSE06 these two charges are never the lowest together. In HSE06 these atoms have left their sites in the clean stack, by up to 1.8 Å: in charge +5 and +4, N286, O177, O206 and Al214; in charge +3 and +2, O206. The energies and levels of such a charge include that rearrangement. A cell of twice the area moves HSE06's energy of charge +4 by +0.20 eV, so the values aren't converged to better than that. In a cell of twice the area, charge +4 relaxed to other bonds, which is part of its change there.", "HSE06": -0.52, "HISS": 0.01, "TASK": -2.56}, {"member": "1.1 Å into the amorphous Al₂O₃ from interface 1, the Ga face, (0001), of GaN under Al₂O₃ (at O154, which was bonded to two Al and one Ga)", "note": "In HSE06 these two charges are never the lowest together. In HSE06 these atoms have left their sites in the clean stack, by up to 3.0 Å: in charge +5 and +4, O153, O267 and Al276; in charge +3, O267. The energies and levels of such a charge include that rearrangement. In charge +3 the atoms ended in different forms in HSE06 and r²SCAN, so part of their difference is one of structure. In a cell of twice the area, charge +3 relaxed to other bonds, which is part of its change there.", "HISS": 1.21, "TASK": -0.38, "r²SCAN": 1.79}, {"member": "2.7 Å into the amorphous Al₂O₃ from interface 1, the Ga face, (0001), of GaN under Al₂O₃ (at O206, which was bonded to three Al)", "note": "In HSE06 these atoms have left their sites in the clean stack, by up to 2.4 Å: in charge +5, +4, +3 and +2, N286 and O217; in charge +1, N286, O217 and O246. The energies and levels of such a charge include that rearrangement. In charge +2 the atoms ended in different forms in HSE06 and r²SCAN, so part of their difference is one of structure. A cell of twice the area moves HSE06's energy of charge +5 by -0.23 eV, so the values aren't converged to better than that. In HSE06's charge +1 the atoms that have moved or rebonded reach nearly or right across the cell, so that form may need its own periodic images. ", "HSE06": -0.43, "HISS": -0.21, "TASK": -1.53}]}, {"quantity": "the level +3/+2, in eV over the valence edge of GaN", "methods_and_checks": ["Plane-wave PAW DFT, with waves that fade out about a cutoff of 510 eV and end at 561, the one k-point (¼, ¼, ¼) and 0.01 eV of Gaussian smearing. The meta-GGA r²SCAN and the screened hybrid HSE06 each relaxed all the atoms, at a fixed lattice. Each cell is a periodic stack of 200 to 350 atoms or so, and a charge's images are corrected for in a model of layered dielectrics. Each charge has the lowest form that a search found near that site with the charge kept at the defect. Where a level lies outside the stack's gap, one of its charges is only metastable, and may lie several eV over a form that gives its carrier to the bands. A layer's band edges are calculated apart, in the same functional on a k-mesh, and lined up by the potential at its inner atoms. They are the bulk material's, and lack a thin layer's confinement, though a monolayer's are those of the lone sheet. A crystal's have r²SCAN's shift from spin–orbit coupling, which nothing else has, and a glass's lie in the tails of its bands. Against 10 measured levels of dangling bonds at Si and SiC under SiO₂, HSE06 was 0.58 eV off on average (28% of the gap). That failed our check, as it did no better between like cases than predicting no change. On Si its +1/0 levels were on average 0.31 eV too low (28%), and its 0/−1 levels 0.13 eV too high (12%). On SiC those of a C adatom over a second-layer C, which may not be the measured centre, were 2.01 eV too high (62%). On the hollow site, which was tried afterwards, its +1/0 level was 0.43 eV too low (13%), and its 0/−1 level 0.92 eV too high (28%). Against 46 measured levels of main-group defects in bulk crystals, placed in the middle of such stacks' channels, HSE06 gave a value for 43, and was 0.13 eV off on average (7% of the gap). That missed our marks, but beat predicting no change between like cases. Against 24 measured levels of transition metals placed likewise, HSE06 was 0.18 eV off on average (13% of the gap). That passed our check. Against 9 measured levels in insulators, which are less surely assigned, HSE06 gave a value for 7, and was 0.54 eV off on average (8% of the insulator's calculated gap), mostly too low. That missed our marks, but beat predicting no change between like cases. Against 36 measured valence offsets at insulators, HSE06 was 0.73 eV off on average (36% of their size), mostly too low. That missed our marks, but beat predicting no change between like cases. HSE06's isotropic hyperfine couplings were a median of 22% from 9 measured ones. That missed our marks, but beat predicting no change between like cases. On Al₂O₃ on GaN(0001): The disorder of so small a cell leaves a built-in field of about 0.9 V/nm in the film, in HSE06, which shifts its levels with depth. The Al₂O₃ has partly ordered, following the crystal, with its O in five planes, so it is no true glass, though its band edges are taken as the glass's."], "members": [{"member": "0.8 Å into the amorphous Al₂O₃ from interface 1, the Ga face, (0001), of GaN under Al₂O₃ (at O157, which was bonded to two Al and one Ga)", "note": "In HSE06 these atoms have left their sites in the clean stack, by up to 1.8 Å: in charge +5 and +4, N286, O177, O206 and Al214; in charge +3 and +2, O206. The energies and levels of such a charge include that rearrangement. A cell of twice the area moves HSE06's energy of charge +4 by +0.20 eV, so the values aren't converged to better than that. In a cell of twice the area, charge +4 relaxed to other bonds, which is part of its change there.", "HSE06": -0.04, "HISS": 0.38, "TASK": -0.43}, {"member": "1.1 Å into the amorphous Al₂O₃ from interface 1, the Ga face, (0001), of GaN under Al₂O₃ (at O154, which was bonded to two Al and one Ga)", "note": "In HSE06 these two charges are never the lowest together. In HSE06 these atoms have left their sites in the clean stack, by up to 3.0 Å: in charge +5 and +4, O153, O267 and Al276; in charge +3, O267. The energies and levels of such a charge include that rearrangement. In charge +3 the atoms ended in different forms in HSE06 and r²SCAN, so part of their difference is one of structure. In a cell of twice the area, charge +3 relaxed to other bonds, which is part of its change there.", "HSE06": -0.2, "HISS": 0.2, "TASK": -0.68, "r²SCAN": -2.63}, {"member": "2.7 Å into the amorphous Al₂O₃ from interface 1, the Ga face, (0001), of GaN under Al₂O₃ (at O206, which was bonded to three Al)", "note": "In HSE06 these atoms have left their sites in the clean stack, by up to 2.4 Å: in charge +5, +4, +3 and +2, N286 and O217; in charge +1, N286, O217 and O246. The energies and levels of such a charge include that rearrangement. In charge +2 the atoms ended in different forms in HSE06 and r²SCAN, so part of their difference is one of structure. A cell of twice the area moves HSE06's energy of charge +5 by -0.23 eV, so the values aren't converged to better than that. In HSE06's charge +1 the atoms that have moved or rebonded reach nearly or right across the cell, so that form may need its own periodic images. ", "HSE06": -0.06, "HISS": 0.44, "TASK": -0.6}], "agreement": {"margin": 0.05, "HISS against HSE06": {"on_each_member's_sign": {"agree": 0, "disagree": 2, "too_close_to_tell": 1}, "on_each_pair's_order": {"agree": 2, "disagree": 0, "too_close_to_tell": 1}, "mean_difference": 0.44, "mean_absolute_difference_as_percent_of_the_mean_size": 440.0, "mean_absolute_difference_in_changes_between_members_as_percent_of_their_mean_size": 62.5}, "TASK against HSE06": {"on_each_member's_sign": {"agree": 2, "disagree": 0, "too_close_to_tell": 1}, "on_each_pair's_order": {"agree": 2, "disagree": 0, "too_close_to_tell": 1}, "mean_difference": -0.47, "mean_absolute_difference_as_percent_of_the_mean_size": 470.0, "mean_absolute_difference_in_changes_between_members_as_percent_of_their_mean_size": 93.8}}}, {"quantity": "the level +2/+1, in eV over the valence edge of GaN", "methods_and_checks": ["Plane-wave PAW DFT, with waves that fade out about a cutoff of 510 eV and end at 561, the one k-point (¼, ¼, ¼) and 0.01 eV of Gaussian smearing. The meta-GGA r²SCAN and the screened hybrid HSE06 each relaxed all the atoms, at a fixed lattice. Each cell is a periodic stack of 200 to 350 atoms or so, and a charge's images are corrected for in a model of layered dielectrics. Each charge has the lowest form that a search found near that site with the charge kept at the defect. Where a level lies outside the stack's gap, one of its charges is only metastable, and may lie several eV over a form that gives its carrier to the bands. A layer's band edges are calculated apart, in the same functional on a k-mesh, and lined up by the potential at its inner atoms. They are the bulk material's, and lack a thin layer's confinement, though a monolayer's are those of the lone sheet. A crystal's have r²SCAN's shift from spin–orbit coupling, which nothing else has, and a glass's lie in the tails of its bands. Against 10 measured levels of dangling bonds at Si and SiC under SiO₂, HSE06 was 0.58 eV off on average (28% of the gap). That failed our check, as it did no better between like cases than predicting no change. On Si its +1/0 levels were on average 0.31 eV too low (28%), and its 0/−1 levels 0.13 eV too high (12%). On SiC those of a C adatom over a second-layer C, which may not be the measured centre, were 2.01 eV too high (62%). On the hollow site, which was tried afterwards, its +1/0 level was 0.43 eV too low (13%), and its 0/−1 level 0.92 eV too high (28%). Against 46 measured levels of main-group defects in bulk crystals, placed in the middle of such stacks' channels, HSE06 gave a value for 43, and was 0.13 eV off on average (7% of the gap). That missed our marks, but beat predicting no change between like cases. Against 24 measured levels of transition metals placed likewise, HSE06 was 0.18 eV off on average (13% of the gap). That passed our check. Against 9 measured levels in insulators, which are less surely assigned, HSE06 gave a value for 7, and was 0.54 eV off on average (8% of the insulator's calculated gap), mostly too low. That missed our marks, but beat predicting no change between like cases. Against 36 measured valence offsets at insulators, HSE06 was 0.73 eV off on average (36% of their size), mostly too low. That missed our marks, but beat predicting no change between like cases. HSE06's isotropic hyperfine couplings were a median of 22% from 9 measured ones. That missed our marks, but beat predicting no change between like cases. On Al₂O₃ on GaN(0001): The disorder of so small a cell leaves a built-in field of about 0.9 V/nm in the film, in HSE06, which shifts its levels with depth. The Al₂O₃ has partly ordered, following the crystal, with its O in five planes, so it is no true glass, though its band edges are taken as the glass's."], "members": [{"member": "0.8 Å into the amorphous Al₂O₃ from interface 1, the Ga face, (0001), of GaN under Al₂O₃ (at O157, which was bonded to two Al and one Ga)", "note": "In HSE06 these atoms have left their sites in the clean stack, by up to 1.8 Å: in charge +5 and +4, N286, O177, O206 and Al214; in charge +3 and +2, O206. The energies and levels of such a charge include that rearrangement. A cell of twice the area moves HSE06's energy of charge +4 by +0.20 eV, so the values aren't converged to better than that. In a cell of twice the area, charge +4 relaxed to other bonds, which is part of its change there.", "HSE06": 0.3, "HISS": 0.73, "TASK": -0.35, "r²SCAN": -0.27}, {"member": "1.1 Å into the amorphous Al₂O₃ from interface 1, the Ga face, (0001), of GaN under Al₂O₃ (at O154, which was bonded to two Al and one Ga)", "note": "In HSE06 these two charges are never the lowest together. In HSE06 these atoms have left their sites in the clean stack, by up to 3.0 Å: in charge +5 and +4, O153, O267 and Al276; in charge +3, O267. The energies and levels of such a charge include that rearrangement. In charge +3 the atoms ended in different forms in HSE06 and r²SCAN, so part of their difference is one of structure. In a cell of twice the area, charge +3 relaxed to other bonds, which is part of its change there.", "HSE06": 0.84, "HISS": 1.33, "TASK": 0.06, "r²SCAN": 0.19}, {"member": "2.7 Å into the amorphous Al₂O₃ from interface 1, the Ga face, (0001), of GaN under Al₂O₃ (at O206, which was bonded to three Al)", "note": "In HSE06 these atoms have left their sites in the clean stack, by up to 2.4 Å: in charge +5, +4, +3 and +2, N286 and O217; in charge +1, N286, O217 and O246. The energies and levels of such a charge include that rearrangement. In charge +2 the atoms ended in different forms in HSE06 and r²SCAN, so part of their difference is one of structure. A cell of twice the area moves HSE06's energy of charge +5 by -0.23 eV, so the values aren't converged to better than that. In HSE06's charge +1 the atoms that have moved or rebonded reach nearly or right across the cell, so that form may need its own periodic images. ", "HSE06": -0.04, "HISS": 0.36, "TASK": -0.69, "r²SCAN": -0.78}], "agreement": {"margin": 0.05, "HISS against HSE06": {"on_each_member's_sign": {"agree": 2, "disagree": 0, "too_close_to_tell": 1}, "on_each_pair's_order": {"agree": 3, "disagree": 0}, "mean_difference": 0.44, "mean_absolute_difference_as_percent_of_the_mean_size": 111.9, "mean_absolute_difference_in_changes_between_members_as_percent_of_their_mean_size": 10.2}, "TASK against HSE06": {"on_each_member's_sign": {"agree": 1, "disagree": 1, "too_close_to_tell": 1}, "on_each_pair's_order": {"agree": 3, "disagree": 0}, "mean_difference": -0.693, "mean_absolute_difference_as_percent_of_the_mean_size": 176.3, "mean_absolute_difference_in_changes_between_members_as_percent_of_their_mean_size": 14.8}, "r²SCAN against HSE06": {"on_each_member's_sign": {"agree": 1, "disagree": 1, "too_close_to_tell": 1}, "on_each_pair's_order": {"agree": 3, "disagree": 0}, "mean_difference": -0.653, "mean_absolute_difference_as_percent_of_the_mean_size": 166.1, "mean_absolute_difference_in_changes_between_members_as_percent_of_their_mean_size": 19.3}}}, {"quantity": "the level +1/0, in eV over the valence edge of GaN", "methods_and_checks": ["Plane-wave PAW DFT, with waves that fade out about a cutoff of 510 eV and end at 561, the one k-point (¼, ¼, ¼) and 0.01 eV of Gaussian smearing. The meta-GGA r²SCAN and the screened hybrid HSE06 each relaxed all the atoms, at a fixed lattice. Each cell is a periodic stack of 200 to 350 atoms or so, and a charge's images are corrected for in a model of layered dielectrics. Each charge has the lowest form that a search found near that site with the charge kept at the defect. Where a level lies outside the stack's gap, one of its charges is only metastable, and may lie several eV over a form that gives its carrier to the bands. A layer's band edges are calculated apart, in the same functional on a k-mesh, and lined up by the potential at its inner atoms. They are the bulk material's, and lack a thin layer's confinement, though a monolayer's are those of the lone sheet. A crystal's have r²SCAN's shift from spin–orbit coupling, which nothing else has, and a glass's lie in the tails of its bands. Against 10 measured levels of dangling bonds at Si and SiC under SiO₂, HSE06 was 0.58 eV off on average (28% of the gap). That failed our check, as it did no better between like cases than predicting no change. On Si its +1/0 levels were on average 0.31 eV too low (28%), and its 0/−1 levels 0.13 eV too high (12%). On SiC those of a C adatom over a second-layer C, which may not be the measured centre, were 2.01 eV too high (62%). On the hollow site, which was tried afterwards, its +1/0 level was 0.43 eV too low (13%), and its 0/−1 level 0.92 eV too high (28%). Against 46 measured levels of main-group defects in bulk crystals, placed in the middle of such stacks' channels, HSE06 gave a value for 43, and was 0.13 eV off on average (7% of the gap). That missed our marks, but beat predicting no change between like cases. Against 24 measured levels of transition metals placed likewise, HSE06 was 0.18 eV off on average (13% of the gap). That passed our check. Against 9 measured levels in insulators, which are less surely assigned, HSE06 gave a value for 7, and was 0.54 eV off on average (8% of the insulator's calculated gap), mostly too low. That missed our marks, but beat predicting no change between like cases. Against 36 measured valence offsets at insulators, HSE06 was 0.73 eV off on average (36% of their size), mostly too low. That missed our marks, but beat predicting no change between like cases. HSE06's isotropic hyperfine couplings were a median of 22% from 9 measured ones. That missed our marks, but beat predicting no change between like cases. On Al₂O₃ on GaN(0001): The disorder of so small a cell leaves a built-in field of about 0.9 V/nm in the film, in HSE06, which shifts its levels with depth. The Al₂O₃ has partly ordered, following the crystal, with its O in five planes, so it is no true glass, though its band edges are taken as the glass's."], "members": [{"member": "0.8 Å into the amorphous Al₂O₃ from interface 1, the Ga face, (0001), of GaN under Al₂O₃ (at O157, which was bonded to two Al and one Ga)", "note": "In HSE06 these atoms have left their sites in the clean stack, by up to 1.8 Å: in charge +5 and +4, N286, O177, O206 and Al214; in charge +3 and +2, O206. The energies and levels of such a charge include that rearrangement. A cell of twice the area moves HSE06's energy of charge +4 by +0.20 eV, so the values aren't converged to better than that. In a cell of twice the area, charge +4 relaxed to other bonds, which is part of its change there.", "HSE06": 1.01, "HISS": 1.11, "TASK": 0.2, "r²SCAN": 0.23}, {"member": "1.1 Å into the amorphous Al₂O₃ from interface 1, the Ga face, (0001), of GaN under Al₂O₃ (at O154, which was bonded to two Al and one Ga)", "note": "In HSE06 these two charges are never the lowest together. In HSE06 these atoms have left their sites in the clean stack, by up to 3.0 Å: in charge +5 and +4, O153, O267 and Al276; in charge +3, O267. The energies and levels of such a charge include that rearrangement. In charge +3 the atoms ended in different forms in HSE06 and r²SCAN, so part of their difference is one of structure. In a cell of twice the area, charge +3 relaxed to other bonds, which is part of its change there.", "HSE06": -0.57, "HISS": -0.24, "TASK": -1.83, "r²SCAN": -1.33}, {"member": "2.7 Å into the amorphous Al₂O₃ from interface 1, the Ga face, (0001), of GaN under Al₂O₃ (at O206, which was bonded to three Al)", "note": "In HSE06 these atoms have left their sites in the clean stack, by up to 2.4 Å: in charge +5, +4, +3 and +2, N286 and O217; in charge +1, N286, O217 and O246. The energies and levels of such a charge include that rearrangement. In charge +2 the atoms ended in different forms in HSE06 and r²SCAN, so part of their difference is one of structure. A cell of twice the area moves HSE06's energy of charge +5 by -0.23 eV, so the values aren't converged to better than that. In HSE06's charge +1 the atoms that have moved or rebonded reach nearly or right across the cell, so that form may need its own periodic images. ", "HSE06": 0.27, "HISS": 0.49, "TASK": -0.48, "r²SCAN": -0.5}, {"member": "4.7 Å into the amorphous Al₂O₃ from interface 1, the Ga face, (0001), of GaN under Al₂O₃ (at O207, which was bonded to three Al)", "note": "In HSE06 these atoms have left their sites in the clean stack, by up to 1.8 Å: in charge +5 and +3, N286. The energies and levels of such a charge include that rearrangement. In charge −1 the atoms ended in different forms in HSE06 and r²SCAN, so part of their difference is one of structure.", "HISS": 0.28, "TASK": -0.41, "r²SCAN": -0.53}]}, {"quantity": "the level 0/−1, in eV over the valence edge of GaN", "methods_and_checks": ["Plane-wave PAW DFT, with waves that fade out about a cutoff of 510 eV and end at 561, the one k-point (¼, ¼, ¼) and 0.01 eV of Gaussian smearing. The meta-GGA r²SCAN and the screened hybrid HSE06 each relaxed all the atoms, at a fixed lattice. Each cell is a periodic stack of 200 to 350 atoms or so, and a charge's images are corrected for in a model of layered dielectrics. Each charge has the lowest form that a search found near that site with the charge kept at the defect. Where a level lies outside the stack's gap, one of its charges is only metastable, and may lie several eV over a form that gives its carrier to the bands. A layer's band edges are calculated apart, in the same functional on a k-mesh, and lined up by the potential at its inner atoms. They are the bulk material's, and lack a thin layer's confinement, though a monolayer's are those of the lone sheet. A crystal's have r²SCAN's shift from spin–orbit coupling, which nothing else has, and a glass's lie in the tails of its bands. Against 10 measured levels of dangling bonds at Si and SiC under SiO₂, HSE06 was 0.58 eV off on average (28% of the gap). That failed our check, as it did no better between like cases than predicting no change. On Si its +1/0 levels were on average 0.31 eV too low (28%), and its 0/−1 levels 0.13 eV too high (12%). On SiC those of a C adatom over a second-layer C, which may not be the measured centre, were 2.01 eV too high (62%). On the hollow site, which was tried afterwards, its +1/0 level was 0.43 eV too low (13%), and its 0/−1 level 0.92 eV too high (28%). Against 46 measured levels of main-group defects in bulk crystals, placed in the middle of such stacks' channels, HSE06 gave a value for 43, and was 0.13 eV off on average (7% of the gap). That missed our marks, but beat predicting no change between like cases. Against 24 measured levels of transition metals placed likewise, HSE06 was 0.18 eV off on average (13% of the gap). That passed our check. Against 9 measured levels in insulators, which are less surely assigned, HSE06 gave a value for 7, and was 0.54 eV off on average (8% of the insulator's calculated gap), mostly too low. That missed our marks, but beat predicting no change between like cases. Against 36 measured valence offsets at insulators, HSE06 was 0.73 eV off on average (36% of their size), mostly too low. That missed our marks, but beat predicting no change between like cases. HSE06's isotropic hyperfine couplings were a median of 22% from 9 measured ones. That missed our marks, but beat predicting no change between like cases. On Al₂O₃ on GaN(0001): The disorder of so small a cell leaves a built-in field of about 0.9 V/nm in the film, in HSE06, which shifts its levels with depth. The Al₂O₃ has partly ordered, following the crystal, with its O in five planes, so it is no true glass, though its band edges are taken as the glass's."], "members": [{"member": "0.8 Å into the amorphous Al₂O₃ from interface 1, the Ga face, (0001), of GaN under Al₂O₃ (at O157, which was bonded to two Al and one Ga)", "note": "In HSE06 these atoms have left their sites in the clean stack, by up to 1.8 Å: in charge +5 and +4, N286, O177, O206 and Al214; in charge +3 and +2, O206. The energies and levels of such a charge include that rearrangement. A cell of twice the area moves HSE06's energy of charge +4 by +0.20 eV, so the values aren't converged to better than that. In a cell of twice the area, charge +4 relaxed to other bonds, which is part of its change there.", "HSE06": 1.3, "HISS": 1.85, "TASK": 0.64, "r²SCAN": 0.78}, {"member": "1.1 Å into the amorphous Al₂O₃ from interface 1, the Ga face, (0001), of GaN under Al₂O₃ (at O154, which was bonded to two Al and one Ga)", "note": "In HSE06 these atoms have left their sites in the clean stack, by up to 3.0 Å: in charge +5 and +4, O153, O267 and Al276; in charge +3, O267. The energies and levels of such a charge include that rearrangement. In charge +3 the atoms ended in different forms in HSE06 and r²SCAN, so part of their difference is one of structure. In a cell of twice the area, charge +3 relaxed to other bonds, which is part of its change there.", "HSE06": 1.65, "HISS": 2.17, "TASK": 1.04, "r²SCAN": 1.11}, {"member": "2.7 Å into the amorphous Al₂O₃ from interface 1, the Ga face, (0001), of GaN under Al₂O₃ (at O206, which was bonded to three Al)", "note": "In HSE06 these atoms have left their sites in the clean stack, by up to 2.4 Å: in charge +5, +4, +3 and +2, N286 and O217; in charge +1, N286, O217 and O246. The energies and levels of such a charge include that rearrangement. In charge +2 the atoms ended in different forms in HSE06 and r²SCAN, so part of their difference is one of structure. A cell of twice the area moves HSE06's energy of charge +5 by -0.23 eV, so the values aren't converged to better than that. In HSE06's charge +1 the atoms that have moved or rebonded reach nearly or right across the cell, so that form may need its own periodic images. ", "HSE06": 1.52, "HISS": 2.03, "TASK": 0.96, "r²SCAN": 1.01}, {"member": "4.7 Å into the amorphous Al₂O₃ from interface 1, the Ga face, (0001), of GaN under Al₂O₃ (at O207, which was bonded to three Al)", "note": "In HSE06 these atoms have left their sites in the clean stack, by up to 1.8 Å: in charge +5 and +3, N286. The energies and levels of such a charge include that rearrangement. In charge −1 the atoms ended in different forms in HSE06 and r²SCAN, so part of their difference is one of structure.", "HSE06": 1.04, "HISS": 1.56, "TASK": 0.47, "r²SCAN": 0.56}], "agreement": {"margin": 0.05, "HISS against HSE06": {"on_each_member's_sign": {"agree": 4, "disagree": 0}, "on_each_pair's_order": {"agree": 6, "disagree": 0}, "mean_difference": 0.525, "mean_absolute_difference_as_percent_of_the_mean_size": 38.1, "mean_absolute_difference_in_changes_between_members_as_percent_of_their_mean_size": 5.9}, "TASK against HSE06": {"on_each_member's_sign": {"agree": 4, "disagree": 0}, "on_each_pair's_order": {"agree": 6, "disagree": 0}, "mean_difference": -0.6, "mean_absolute_difference_as_percent_of_the_mean_size": 43.6, "mean_absolute_difference_in_changes_between_members_as_percent_of_their_mean_size": 16.6}, "r²SCAN against HSE06": {"on_each_member's_sign": {"agree": 4, "disagree": 0}, "on_each_pair's_order": {"agree": 6, "disagree": 0}, "mean_difference": -0.512, "mean_absolute_difference_as_percent_of_the_mean_size": 37.2, "mean_absolute_difference_in_changes_between_members_as_percent_of_their_mean_size": 9.3}}}, {"quantity": "the formation energy of charge +5, in eV, with atoms exchanged with their elements and the Fermi level at the valence edge of GaN", "methods_and_checks": ["Plane-wave PAW DFT, with waves that fade out about a cutoff of 510 eV and end at 561, the one k-point (¼, ¼, ¼) and 0.01 eV of Gaussian smearing. The meta-GGA r²SCAN and the screened hybrid HSE06 each relaxed all the atoms, at a fixed lattice. Each cell is a periodic stack of 200 to 350 atoms or so, and a charge's images are corrected for in a model of layered dielectrics. Each charge has the lowest form that a search found near that site with the charge kept at the defect. Where a level lies outside the stack's gap, one of its charges is only metastable, and may lie several eV over a form that gives its carrier to the bands. A layer's band edges are calculated apart, in the same functional on a k-mesh, and lined up by the potential at its inner atoms. They are the bulk material's, and lack a thin layer's confinement, though a monolayer's are those of the lone sheet. A crystal's have r²SCAN's shift from spin–orbit coupling, which nothing else has, and a glass's lie in the tails of its bands. Against 10 measured levels of dangling bonds at Si and SiC under SiO₂, HSE06 was 0.58 eV off on average (28% of the gap). That failed our check, as it did no better between like cases than predicting no change. On Si its +1/0 levels were on average 0.31 eV too low (28%), and its 0/−1 levels 0.13 eV too high (12%). On SiC those of a C adatom over a second-layer C, which may not be the measured centre, were 2.01 eV too high (62%). On the hollow site, which was tried afterwards, its +1/0 level was 0.43 eV too low (13%), and its 0/−1 level 0.92 eV too high (28%). Against 46 measured levels of main-group defects in bulk crystals, placed in the middle of such stacks' channels, HSE06 gave a value for 43, and was 0.13 eV off on average (7% of the gap). That missed our marks, but beat predicting no change between like cases. Against 24 measured levels of transition metals placed likewise, HSE06 was 0.18 eV off on average (13% of the gap). That passed our check. Against 9 measured levels in insulators, which are less surely assigned, HSE06 gave a value for 7, and was 0.54 eV off on average (8% of the insulator's calculated gap), mostly too low. That missed our marks, but beat predicting no change between like cases. Against 36 measured valence offsets at insulators, HSE06 was 0.73 eV off on average (36% of their size), mostly too low. That missed our marks, but beat predicting no change between like cases. HSE06's isotropic hyperfine couplings were a median of 22% from 9 measured ones. That missed our marks, but beat predicting no change between like cases. On Al₂O₃ on GaN(0001): The disorder of so small a cell leaves a built-in field of about 0.9 V/nm in the film, in HSE06, which shifts its levels with depth. The Al₂O₃ has partly ordered, following the crystal, with its O in five planes, so it is no true glass, though its band edges are taken as the glass's."], "members": [{"member": "0.8 Å into the amorphous Al₂O₃ from interface 1, the Ga face, (0001), of GaN under Al₂O₃ (at O157, which was bonded to two Al and one Ga)", "note": "In HSE06 these atoms have left their sites in the clean stack, by up to 1.8 Å: in charge +5 and +4, N286, O177, O206 and Al214; in charge +3 and +2, O206. The energies and levels of such a charge include that rearrangement. A cell of twice the area moves HSE06's energy of charge +4 by +0.20 eV, so the values aren't converged to better than that. In a cell of twice the area, charge +4 relaxed to other bonds, which is part of its change there."}, {"member": "1.1 Å into the amorphous Al₂O₃ from interface 1, the Ga face, (0001), of GaN under Al₂O₃ (at O154, which was bonded to two Al and one Ga)", "note": "In HSE06 these atoms have left their sites in the clean stack, by up to 3.0 Å: in charge +5 and +4, O153, O267 and Al276; in charge +3, O267. The energies and levels of such a charge include that rearrangement. In charge +3 the atoms ended in different forms in HSE06 and r²SCAN, so part of their difference is one of structure. In a cell of twice the area, charge +3 relaxed to other bonds, which is part of its change there."}, {"member": "2.7 Å into the amorphous Al₂O₃ from interface 1, the Ga face, (0001), of GaN under Al₂O₃ (at O206, which was bonded to three Al)", "note": "In HSE06 these atoms have left their sites in the clean stack, by up to 2.4 Å: in charge +5, +4, +3 and +2, N286 and O217; in charge +1, N286, O217 and O246. The energies and levels of such a charge include that rearrangement. In charge +2 the atoms ended in different forms in HSE06 and r²SCAN, so part of their difference is one of structure. A cell of twice the area moves HSE06's energy of charge +5 by -0.23 eV, so the values aren't converged to better than that. In HSE06's charge +1 the atoms that have moved or rebonded reach nearly or right across the cell, so that form may need its own periodic images. ", "HSE06": 5.79, "HISS": 4.31}, {"member": "4.7 Å into the amorphous Al₂O₃ from interface 1, the Ga face, (0001), of GaN under Al₂O₃ (at O207, which was bonded to three Al)", "note": "In HSE06 these atoms have left their sites in the clean stack, by up to 1.8 Å: in charge +5 and +3, N286. The energies and levels of such a charge include that rearrangement. In charge −1 the atoms ended in different forms in HSE06 and r²SCAN, so part of their difference is one of structure."}]}, {"quantity": "the formation energy of charge +4, in eV, with atoms exchanged with their elements and the Fermi level at the valence edge of GaN", "methods_and_checks": ["Plane-wave PAW DFT, with waves that fade out about a cutoff of 510 eV and end at 561, the one k-point (¼, ¼, ¼) and 0.01 eV of Gaussian smearing. The meta-GGA r²SCAN and the screened hybrid HSE06 each relaxed all the atoms, at a fixed lattice. Each cell is a periodic stack of 200 to 350 atoms or so, and a charge's images are corrected for in a model of layered dielectrics. Each charge has the lowest form that a search found near that site with the charge kept at the defect. Where a level lies outside the stack's gap, one of its charges is only metastable, and may lie several eV over a form that gives its carrier to the bands. A layer's band edges are calculated apart, in the same functional on a k-mesh, and lined up by the potential at its inner atoms. They are the bulk material's, and lack a thin layer's confinement, though a monolayer's are those of the lone sheet. A crystal's have r²SCAN's shift from spin–orbit coupling, which nothing else has, and a glass's lie in the tails of its bands. Against 10 measured levels of dangling bonds at Si and SiC under SiO₂, HSE06 was 0.58 eV off on average (28% of the gap). That failed our check, as it did no better between like cases than predicting no change. On Si its +1/0 levels were on average 0.31 eV too low (28%), and its 0/−1 levels 0.13 eV too high (12%). On SiC those of a C adatom over a second-layer C, which may not be the measured centre, were 2.01 eV too high (62%). On the hollow site, which was tried afterwards, its +1/0 level was 0.43 eV too low (13%), and its 0/−1 level 0.92 eV too high (28%). Against 46 measured levels of main-group defects in bulk crystals, placed in the middle of such stacks' channels, HSE06 gave a value for 43, and was 0.13 eV off on average (7% of the gap). That missed our marks, but beat predicting no change between like cases. Against 24 measured levels of transition metals placed likewise, HSE06 was 0.18 eV off on average (13% of the gap). That passed our check. Against 9 measured levels in insulators, which are less surely assigned, HSE06 gave a value for 7, and was 0.54 eV off on average (8% of the insulator's calculated gap), mostly too low. That missed our marks, but beat predicting no change between like cases. Against 36 measured valence offsets at insulators, HSE06 was 0.73 eV off on average (36% of their size), mostly too low. That missed our marks, but beat predicting no change between like cases. HSE06's isotropic hyperfine couplings were a median of 22% from 9 measured ones. That missed our marks, but beat predicting no change between like cases. On Al₂O₃ on GaN(0001): The disorder of so small a cell leaves a built-in field of about 0.9 V/nm in the film, in HSE06, which shifts its levels with depth. The Al₂O₃ has partly ordered, following the crystal, with its O in five planes, so it is no true glass, though its band edges are taken as the glass's."], "members": [{"member": "0.8 Å into the amorphous Al₂O₃ from interface 1, the Ga face, (0001), of GaN under Al₂O₃ (at O157, which was bonded to two Al and one Ga)", "note": "In HSE06 these atoms have left their sites in the clean stack, by up to 1.8 Å: in charge +5 and +4, N286, O177, O206 and Al214; in charge +3 and +2, O206. The energies and levels of such a charge include that rearrangement. A cell of twice the area moves HSE06's energy of charge +4 by +0.20 eV, so the values aren't converged to better than that. In a cell of twice the area, charge +4 relaxed to other bonds, which is part of its change there.", "HSE06": 4.25, "HISS": 2.87}, {"member": "1.1 Å into the amorphous Al₂O₃ from interface 1, the Ga face, (0001), of GaN under Al₂O₃ (at O154, which was bonded to two Al and one Ga)", "note": "In HSE06 these atoms have left their sites in the clean stack, by up to 3.0 Å: in charge +5 and +4, O153, O267 and Al276; in charge +3, O267. The energies and levels of such a charge include that rearrangement. In charge +3 the atoms ended in different forms in HSE06 and r²SCAN, so part of their difference is one of structure. In a cell of twice the area, charge +3 relaxed to other bonds, which is part of its change there.", "HSE06": 3.76, "HISS": 2.19, "r²SCAN": 6.56}, {"member": "2.7 Å into the amorphous Al₂O₃ from interface 1, the Ga face, (0001), of GaN under Al₂O₃ (at O206, which was bonded to three Al)", "note": "In HSE06 these atoms have left their sites in the clean stack, by up to 2.4 Å: in charge +5, +4, +3 and +2, N286 and O217; in charge +1, N286, O217 and O246. The energies and levels of such a charge include that rearrangement. In charge +2 the atoms ended in different forms in HSE06 and r²SCAN, so part of their difference is one of structure. A cell of twice the area moves HSE06's energy of charge +5 by -0.23 eV, so the values aren't converged to better than that. In HSE06's charge +1 the atoms that have moved or rebonded reach nearly or right across the cell, so that form may need its own periodic images. ", "HSE06": 5.18, "HISS": 3.92}], "agreement": {"margin": 0.05, "all methods": {"on_each_member's_sign": {"agree": 3, "disagree": 0}, "on_each_pair's_order": {"agree": 3, "disagree": 0}}, "HISS against HSE06": {"on_each_member's_sign": {"agree": 3, "disagree": 0}, "on_each_pair's_order": {"agree": 3, "disagree": 0}, "mean_difference": -1.4, "mean_absolute_difference_as_percent_of_the_mean_size": 31.9, "mean_absolute_difference_in_changes_between_members_as_percent_of_their_mean_size": 21.8}}}, {"quantity": "the formation energy of charge +3, in eV, with atoms exchanged with their elements and the Fermi level at the valence edge of GaN", "methods_and_checks": ["Plane-wave PAW DFT, with waves that fade out about a cutoff of 510 eV and end at 561, the one k-point (¼, ¼, ¼) and 0.01 eV of Gaussian smearing. The meta-GGA r²SCAN and the screened hybrid HSE06 each relaxed all the atoms, at a fixed lattice. Each cell is a periodic stack of 200 to 350 atoms or so, and a charge's images are corrected for in a model of layered dielectrics. Each charge has the lowest form that a search found near that site with the charge kept at the defect. Where a level lies outside the stack's gap, one of its charges is only metastable, and may lie several eV over a form that gives its carrier to the bands. A layer's band edges are calculated apart, in the same functional on a k-mesh, and lined up by the potential at its inner atoms. They are the bulk material's, and lack a thin layer's confinement, though a monolayer's are those of the lone sheet. A crystal's have r²SCAN's shift from spin–orbit coupling, which nothing else has, and a glass's lie in the tails of its bands. Against 10 measured levels of dangling bonds at Si and SiC under SiO₂, HSE06 was 0.58 eV off on average (28% of the gap). That failed our check, as it did no better between like cases than predicting no change. On Si its +1/0 levels were on average 0.31 eV too low (28%), and its 0/−1 levels 0.13 eV too high (12%). On SiC those of a C adatom over a second-layer C, which may not be the measured centre, were 2.01 eV too high (62%). On the hollow site, which was tried afterwards, its +1/0 level was 0.43 eV too low (13%), and its 0/−1 level 0.92 eV too high (28%). Against 46 measured levels of main-group defects in bulk crystals, placed in the middle of such stacks' channels, HSE06 gave a value for 43, and was 0.13 eV off on average (7% of the gap). That missed our marks, but beat predicting no change between like cases. Against 24 measured levels of transition metals placed likewise, HSE06 was 0.18 eV off on average (13% of the gap). That passed our check. Against 9 measured levels in insulators, which are less surely assigned, HSE06 gave a value for 7, and was 0.54 eV off on average (8% of the insulator's calculated gap), mostly too low. That missed our marks, but beat predicting no change between like cases. Against 36 measured valence offsets at insulators, HSE06 was 0.73 eV off on average (36% of their size), mostly too low. That missed our marks, but beat predicting no change between like cases. HSE06's isotropic hyperfine couplings were a median of 22% from 9 measured ones. That missed our marks, but beat predicting no change between like cases. On Al₂O₃ on GaN(0001): The disorder of so small a cell leaves a built-in field of about 0.9 V/nm in the film, in HSE06, which shifts its levels with depth. The Al₂O₃ has partly ordered, following the crystal, with its O in five planes, so it is no true glass, though its band edges are taken as the glass's."], "members": [{"member": "0.8 Å into the amorphous Al₂O₃ from interface 1, the Ga face, (0001), of GaN under Al₂O₃ (at O157, which was bonded to two Al and one Ga)", "note": "In HSE06 these atoms have left their sites in the clean stack, by up to 1.8 Å: in charge +5 and +4, N286, O177, O206 and Al214; in charge +3 and +2, O206. The energies and levels of such a charge include that rearrangement. A cell of twice the area moves HSE06's energy of charge +4 by +0.20 eV, so the values aren't converged to better than that. In a cell of twice the area, charge +4 relaxed to other bonds, which is part of its change there.", "HSE06": 3.73, "HISS": 2.87}, {"member": "1.1 Å into the amorphous Al₂O₃ from interface 1, the Ga face, (0001), of GaN under Al₂O₃ (at O154, which was bonded to two Al and one Ga)", "note": "In HSE06 these atoms have left their sites in the clean stack, by up to 3.0 Å: in charge +5 and +4, O153, O267 and Al276; in charge +3, O267. The energies and levels of such a charge include that rearrangement. In charge +3 the atoms ended in different forms in HSE06 and r²SCAN, so part of their difference is one of structure. In a cell of twice the area, charge +3 relaxed to other bonds, which is part of its change there.", "HSE06": 4.55, "HISS": 3.4, "r²SCAN": 8.35}, {"member": "2.7 Å into the amorphous Al₂O₃ from interface 1, the Ga face, (0001), of GaN under Al₂O₃ (at O206, which was bonded to three Al)", "note": "In HSE06 these atoms have left their sites in the clean stack, by up to 2.4 Å: in charge +5, +4, +3 and +2, N286 and O217; in charge +1, N286, O217 and O246. The energies and levels of such a charge include that rearrangement. In charge +2 the atoms ended in different forms in HSE06 and r²SCAN, so part of their difference is one of structure. A cell of twice the area moves HSE06's energy of charge +5 by -0.23 eV, so the values aren't converged to better than that. In HSE06's charge +1 the atoms that have moved or rebonded reach nearly or right across the cell, so that form may need its own periodic images. ", "HSE06": 4.76, "HISS": 3.72}, {"member": "4.7 Å into the amorphous Al₂O₃ from interface 1, the Ga face, (0001), of GaN under Al₂O₃ (at O207, which was bonded to three Al)", "note": "In HSE06 these atoms have left their sites in the clean stack, by up to 1.8 Å: in charge +5 and +3, N286. The energies and levels of such a charge include that rearrangement. In charge −1 the atoms ended in different forms in HSE06 and r²SCAN, so part of their difference is one of structure.", "HSE06": 5.21, "HISS": 4.33, "r²SCAN": 7.27}], "agreement": {"margin": 0.05, "all methods": {"on_each_member's_sign": {"agree": 4, "disagree": 0}, "on_each_pair's_order": {"agree": 5, "disagree": 1}}, "HISS against HSE06": {"on_each_member's_sign": {"agree": 4, "disagree": 0}, "on_each_pair's_order": {"agree": 6, "disagree": 0}, "mean_difference": -0.982, "mean_absolute_difference_as_percent_of_the_mean_size": 21.5, "mean_absolute_difference_in_changes_between_members_as_percent_of_their_mean_size": 22.2}, "r²SCAN against HSE06": {"on_each_member's_sign": {"agree": 2, "disagree": 0}, "on_each_pair's_order": {"agree": 0, "disagree": 1}, "mean_difference": 2.93, "mean_absolute_difference_as_percent_of_the_mean_size": 60.0, "mean_absolute_difference_in_changes_between_members_as_percent_of_their_mean_size": 263.6}}}, {"quantity": "the formation energy of charge +2, in eV, with atoms exchanged with their elements and the Fermi level at the valence edge of GaN", "methods_and_checks": ["Plane-wave PAW DFT, with waves that fade out about a cutoff of 510 eV and end at 561, the one k-point (¼, ¼, ¼) and 0.01 eV of Gaussian smearing. The meta-GGA r²SCAN and the screened hybrid HSE06 each relaxed all the atoms, at a fixed lattice. Each cell is a periodic stack of 200 to 350 atoms or so, and a charge's images are corrected for in a model of layered dielectrics. Each charge has the lowest form that a search found near that site with the charge kept at the defect. Where a level lies outside the stack's gap, one of its charges is only metastable, and may lie several eV over a form that gives its carrier to the bands. A layer's band edges are calculated apart, in the same functional on a k-mesh, and lined up by the potential at its inner atoms. They are the bulk material's, and lack a thin layer's confinement, though a monolayer's are those of the lone sheet. A crystal's have r²SCAN's shift from spin–orbit coupling, which nothing else has, and a glass's lie in the tails of its bands. Against 10 measured levels of dangling bonds at Si and SiC under SiO₂, HSE06 was 0.58 eV off on average (28% of the gap). That failed our check, as it did no better between like cases than predicting no change. On Si its +1/0 levels were on average 0.31 eV too low (28%), and its 0/−1 levels 0.13 eV too high (12%). On SiC those of a C adatom over a second-layer C, which may not be the measured centre, were 2.01 eV too high (62%). On the hollow site, which was tried afterwards, its +1/0 level was 0.43 eV too low (13%), and its 0/−1 level 0.92 eV too high (28%). Against 46 measured levels of main-group defects in bulk crystals, placed in the middle of such stacks' channels, HSE06 gave a value for 43, and was 0.13 eV off on average (7% of the gap). That missed our marks, but beat predicting no change between like cases. Against 24 measured levels of transition metals placed likewise, HSE06 was 0.18 eV off on average (13% of the gap). That passed our check. Against 9 measured levels in insulators, which are less surely assigned, HSE06 gave a value for 7, and was 0.54 eV off on average (8% of the insulator's calculated gap), mostly too low. That missed our marks, but beat predicting no change between like cases. Against 36 measured valence offsets at insulators, HSE06 was 0.73 eV off on average (36% of their size), mostly too low. That missed our marks, but beat predicting no change between like cases. HSE06's isotropic hyperfine couplings were a median of 22% from 9 measured ones. That missed our marks, but beat predicting no change between like cases. On Al₂O₃ on GaN(0001): The disorder of so small a cell leaves a built-in field of about 0.9 V/nm in the film, in HSE06, which shifts its levels with depth. The Al₂O₃ has partly ordered, following the crystal, with its O in five planes, so it is no true glass, though its band edges are taken as the glass's."], "members": [{"member": "0.8 Å into the amorphous Al₂O₃ from interface 1, the Ga face, (0001), of GaN under Al₂O₃ (at O157, which was bonded to two Al and one Ga)", "note": "In HSE06 these atoms have left their sites in the clean stack, by up to 1.8 Å: in charge +5 and +4, N286, O177, O206 and Al214; in charge +3 and +2, O206. The energies and levels of such a charge include that rearrangement. A cell of twice the area moves HSE06's energy of charge +4 by +0.20 eV, so the values aren't converged to better than that. In a cell of twice the area, charge +4 relaxed to other bonds, which is part of its change there.", "HSE06": 3.69, "HISS": 3.26, "r²SCAN": 4.97}, {"member": "1.1 Å into the amorphous Al₂O₃ from interface 1, the Ga face, (0001), of GaN under Al₂O₃ (at O154, which was bonded to two Al and one Ga)", "note": "In HSE06 these atoms have left their sites in the clean stack, by up to 3.0 Å: in charge +5 and +4, O153, O267 and Al276; in charge +3, O267. The energies and levels of such a charge include that rearrangement. In charge +3 the atoms ended in different forms in HSE06 and r²SCAN, so part of their difference is one of structure. In a cell of twice the area, charge +3 relaxed to other bonds, which is part of its change there.", "HSE06": 4.35, "HISS": 3.59, "r²SCAN": 5.72}, {"member": "2.7 Å into the amorphous Al₂O₃ from interface 1, the Ga face, (0001), of GaN under Al₂O₃ (at O206, which was bonded to three Al)", "note": "In HSE06 these atoms have left their sites in the clean stack, by up to 2.4 Å: in charge +5, +4, +3 and +2, N286 and O217; in charge +1, N286, O217 and O246. The energies and levels of such a charge include that rearrangement. In charge +2 the atoms ended in different forms in HSE06 and r²SCAN, so part of their difference is one of structure. A cell of twice the area moves HSE06's energy of charge +5 by -0.23 eV, so the values aren't converged to better than that. In HSE06's charge +1 the atoms that have moved or rebonded reach nearly or right across the cell, so that form may need its own periodic images. ", "HSE06": 4.69, "HISS": 4.16, "r²SCAN": 6.19}], "agreement": {"margin": 0.05, "all methods": {"on_each_member's_sign": {"agree": 3, "disagree": 0}, "on_each_pair's_order": {"agree": 3, "disagree": 0}}, "HISS against HSE06": {"on_each_member's_sign": {"agree": 3, "disagree": 0}, "on_each_pair's_order": {"agree": 3, "disagree": 0}, "mean_difference": -0.573, "mean_absolute_difference_as_percent_of_the_mean_size": 13.5, "mean_absolute_difference_in_changes_between_members_as_percent_of_their_mean_size": 33.0}, "r²SCAN against HSE06": {"on_each_member's_sign": {"agree": 3, "disagree": 0}, "on_each_pair's_order": {"agree": 3, "disagree": 0}, "mean_difference": 1.38, "mean_absolute_difference_as_percent_of_the_mean_size": 32.6, "mean_absolute_difference_in_changes_between_members_as_percent_of_their_mean_size": 22.0}}}, {"quantity": "the formation energy of charge +1, in eV, with atoms exchanged with their elements and the Fermi level at the valence edge of GaN", "methods_and_checks": ["Plane-wave PAW DFT, with waves that fade out about a cutoff of 510 eV and end at 561, the one k-point (¼, ¼, ¼) and 0.01 eV of Gaussian smearing. The meta-GGA r²SCAN and the screened hybrid HSE06 each relaxed all the atoms, at a fixed lattice. Each cell is a periodic stack of 200 to 350 atoms or so, and a charge's images are corrected for in a model of layered dielectrics. Each charge has the lowest form that a search found near that site with the charge kept at the defect. Where a level lies outside the stack's gap, one of its charges is only metastable, and may lie several eV over a form that gives its carrier to the bands. A layer's band edges are calculated apart, in the same functional on a k-mesh, and lined up by the potential at its inner atoms. They are the bulk material's, and lack a thin layer's confinement, though a monolayer's are those of the lone sheet. A crystal's have r²SCAN's shift from spin–orbit coupling, which nothing else has, and a glass's lie in the tails of its bands. Against 10 measured levels of dangling bonds at Si and SiC under SiO₂, HSE06 was 0.58 eV off on average (28% of the gap). That failed our check, as it did no better between like cases than predicting no change. On Si its +1/0 levels were on average 0.31 eV too low (28%), and its 0/−1 levels 0.13 eV too high (12%). On SiC those of a C adatom over a second-layer C, which may not be the measured centre, were 2.01 eV too high (62%). On the hollow site, which was tried afterwards, its +1/0 level was 0.43 eV too low (13%), and its 0/−1 level 0.92 eV too high (28%). Against 46 measured levels of main-group defects in bulk crystals, placed in the middle of such stacks' channels, HSE06 gave a value for 43, and was 0.13 eV off on average (7% of the gap). That missed our marks, but beat predicting no change between like cases. Against 24 measured levels of transition metals placed likewise, HSE06 was 0.18 eV off on average (13% of the gap). That passed our check. Against 9 measured levels in insulators, which are less surely assigned, HSE06 gave a value for 7, and was 0.54 eV off on average (8% of the insulator's calculated gap), mostly too low. That missed our marks, but beat predicting no change between like cases. Against 36 measured valence offsets at insulators, HSE06 was 0.73 eV off on average (36% of their size), mostly too low. That missed our marks, but beat predicting no change between like cases. HSE06's isotropic hyperfine couplings were a median of 22% from 9 measured ones. That missed our marks, but beat predicting no change between like cases. On Al₂O₃ on GaN(0001): The disorder of so small a cell leaves a built-in field of about 0.9 V/nm in the film, in HSE06, which shifts its levels with depth. The Al₂O₃ has partly ordered, following the crystal, with its O in five planes, so it is no true glass, though its band edges are taken as the glass's."], "members": [{"member": "0.8 Å into the amorphous Al₂O₃ from interface 1, the Ga face, (0001), of GaN under Al₂O₃ (at O157, which was bonded to two Al and one Ga)", "note": "In HSE06 these atoms have left their sites in the clean stack, by up to 1.8 Å: in charge +5 and +4, N286, O177, O206 and Al214; in charge +3 and +2, O206. The energies and levels of such a charge include that rearrangement. A cell of twice the area moves HSE06's energy of charge +4 by +0.20 eV, so the values aren't converged to better than that. In a cell of twice the area, charge +4 relaxed to other bonds, which is part of its change there.", "HSE06": 4.0, "HISS": 3.98, "r²SCAN": 4.7}, {"member": "1.1 Å into the amorphous Al₂O₃ from interface 1, the Ga face, (0001), of GaN under Al₂O₃ (at O154, which was bonded to two Al and one Ga)", "note": "In HSE06 these atoms have left their sites in the clean stack, by up to 3.0 Å: in charge +5 and +4, O153, O267 and Al276; in charge +3, O267. The energies and levels of such a charge include that rearrangement. In charge +3 the atoms ended in different forms in HSE06 and r²SCAN, so part of their difference is one of structure. In a cell of twice the area, charge +3 relaxed to other bonds, which is part of its change there.", "HSE06": 5.19, "HISS": 4.92, "r²SCAN": 5.91}, {"member": "2.7 Å into the amorphous Al₂O₃ from interface 1, the Ga face, (0001), of GaN under Al₂O₃ (at O206, which was bonded to three Al)", "note": "In HSE06 these atoms have left their sites in the clean stack, by up to 2.4 Å: in charge +5, +4, +3 and +2, N286 and O217; in charge +1, N286, O217 and O246. The energies and levels of such a charge include that rearrangement. In charge +2 the atoms ended in different forms in HSE06 and r²SCAN, so part of their difference is one of structure. A cell of twice the area moves HSE06's energy of charge +5 by -0.23 eV, so the values aren't converged to better than that. In HSE06's charge +1 the atoms that have moved or rebonded reach nearly or right across the cell, so that form may need its own periodic images. ", "HSE06": 4.65, "HISS": 4.52, "r²SCAN": 5.41}, {"member": "4.7 Å into the amorphous Al₂O₃ from interface 1, the Ga face, (0001), of GaN under Al₂O₃ (at O207, which was bonded to three Al)", "note": "In HSE06 these atoms have left their sites in the clean stack, by up to 1.8 Å: in charge +5 and +3, N286. The energies and levels of such a charge include that rearrangement. In charge −1 the atoms ended in different forms in HSE06 and r²SCAN, so part of their difference is one of structure.", "HSE06": 5.14, "HISS": 5.11, "r²SCAN": 5.79}], "agreement": {"margin": 0.05, "all methods": {"on_each_member's_sign": {"agree": 4, "disagree": 0}, "on_each_pair's_order": {"agree": 5, "disagree": 1}}, "HISS against HSE06": {"on_each_member's_sign": {"agree": 4, "disagree": 0}, "on_each_pair's_order": {"agree": 5, "disagree": 0, "too_close_to_tell": 1}, "mean_difference": -0.113, "mean_absolute_difference_as_percent_of_the_mean_size": 2.4, "mean_absolute_difference_in_changes_between_members_as_percent_of_their_mean_size": 20.9}, "r²SCAN against HSE06": {"on_each_member's_sign": {"agree": 4, "disagree": 0}, "on_each_pair's_order": {"agree": 5, "disagree": 0, "too_close_to_tell": 1}, "mean_difference": 0.708, "mean_absolute_difference_as_percent_of_the_mean_size": 14.9, "mean_absolute_difference_in_changes_between_members_as_percent_of_their_mean_size": 8.6}}}, {"quantity": "the formation energy of charge 0, in eV, with atoms exchanged with their elements", "methods_and_checks": ["Plane-wave PAW DFT, with waves that fade out about a cutoff of 510 eV and end at 561, the one k-point (¼, ¼, ¼) and 0.01 eV of Gaussian smearing. The meta-GGA r²SCAN and the screened hybrid HSE06 each relaxed all the atoms, at a fixed lattice. Each cell is a periodic stack of 200 to 350 atoms or so, and a charge's images are corrected for in a model of layered dielectrics. Each charge has the lowest form that a search found near that site with the charge kept at the defect. Where a level lies outside the stack's gap, one of its charges is only metastable, and may lie several eV over a form that gives its carrier to the bands. A layer's band edges are calculated apart, in the same functional on a k-mesh, and lined up by the potential at its inner atoms. They are the bulk material's, and lack a thin layer's confinement, though a monolayer's are those of the lone sheet. A crystal's have r²SCAN's shift from spin–orbit coupling, which nothing else has, and a glass's lie in the tails of its bands. Against 10 measured levels of dangling bonds at Si and SiC under SiO₂, HSE06 was 0.58 eV off on average (28% of the gap). That failed our check, as it did no better between like cases than predicting no change. On Si its +1/0 levels were on average 0.31 eV too low (28%), and its 0/−1 levels 0.13 eV too high (12%). On SiC those of a C adatom over a second-layer C, which may not be the measured centre, were 2.01 eV too high (62%). On the hollow site, which was tried afterwards, its +1/0 level was 0.43 eV too low (13%), and its 0/−1 level 0.92 eV too high (28%). Against 46 measured levels of main-group defects in bulk crystals, placed in the middle of such stacks' channels, HSE06 gave a value for 43, and was 0.13 eV off on average (7% of the gap). That missed our marks, but beat predicting no change between like cases. Against 24 measured levels of transition metals placed likewise, HSE06 was 0.18 eV off on average (13% of the gap). That passed our check. Against 9 measured levels in insulators, which are less surely assigned, HSE06 gave a value for 7, and was 0.54 eV off on average (8% of the insulator's calculated gap), mostly too low. That missed our marks, but beat predicting no change between like cases. Against 36 measured valence offsets at insulators, HSE06 was 0.73 eV off on average (36% of their size), mostly too low. That missed our marks, but beat predicting no change between like cases. HSE06's isotropic hyperfine couplings were a median of 22% from 9 measured ones. That missed our marks, but beat predicting no change between like cases. On Al₂O₃ on GaN(0001): The disorder of so small a cell leaves a built-in field of about 0.9 V/nm in the film, in HSE06, which shifts its levels with depth. The Al₂O₃ has partly ordered, following the crystal, with its O in five planes, so it is no true glass, though its band edges are taken as the glass's."], "members": [{"member": "0.8 Å into the amorphous Al₂O₃ from interface 1, the Ga face, (0001), of GaN under Al₂O₃ (at O157, which was bonded to two Al and one Ga)", "note": "In HSE06 these atoms have left their sites in the clean stack, by up to 1.8 Å: in charge +5 and +4, N286, O177, O206 and Al214; in charge +3 and +2, O206. The energies and levels of such a charge include that rearrangement. A cell of twice the area moves HSE06's energy of charge +4 by +0.20 eV, so the values aren't converged to better than that. In a cell of twice the area, charge +4 relaxed to other bonds, which is part of its change there.", "HSE06": 5.0, "HISS": 5.1, "r²SCAN": 4.93}, {"member": "1.1 Å into the amorphous Al₂O₃ from interface 1, the Ga face, (0001), of GaN under Al₂O₃ (at O154, which was bonded to two Al and one Ga)", "note": "In HSE06 these atoms have left their sites in the clean stack, by up to 3.0 Å: in charge +5 and +4, O153, O267 and Al276; in charge +3, O267. The energies and levels of such a charge include that rearrangement. In charge +3 the atoms ended in different forms in HSE06 and r²SCAN, so part of their difference is one of structure. In a cell of twice the area, charge +3 relaxed to other bonds, which is part of its change there.", "HSE06": 4.62, "HISS": 4.68, "r²SCAN": 4.58}, {"member": "2.7 Å into the amorphous Al₂O₃ from interface 1, the Ga face, (0001), of GaN under Al₂O₃ (at O206, which was bonded to three Al)", "note": "In HSE06 these atoms have left their sites in the clean stack, by up to 2.4 Å: in charge +5, +4, +3 and +2, N286 and O217; in charge +1, N286, O217 and O246. The energies and levels of such a charge include that rearrangement. In charge +2 the atoms ended in different forms in HSE06 and r²SCAN, so part of their difference is one of structure. A cell of twice the area moves HSE06's energy of charge +5 by -0.23 eV, so the values aren't converged to better than that. In HSE06's charge +1 the atoms that have moved or rebonded reach nearly or right across the cell, so that form may need its own periodic images. ", "HSE06": 4.93, "HISS": 5.01, "r²SCAN": 4.91}, {"member": "4.7 Å into the amorphous Al₂O₃ from interface 1, the Ga face, (0001), of GaN under Al₂O₃ (at O207, which was bonded to three Al)", "note": "In HSE06 these atoms have left their sites in the clean stack, by up to 1.8 Å: in charge +5 and +3, N286. The energies and levels of such a charge include that rearrangement. In charge −1 the atoms ended in different forms in HSE06 and r²SCAN, so part of their difference is one of structure.", "HSE06": 5.31, "HISS": 5.39, "r²SCAN": 5.26}], "agreement": {"margin": 0.05, "all methods": {"on_each_member's_sign": {"agree": 4, "disagree": 0}, "on_each_pair's_order": {"agree": 5, "disagree": 0, "too_close_to_tell": 1}}, "HISS against HSE06": {"on_each_member's_sign": {"agree": 4, "disagree": 0}, "on_each_pair's_order": {"agree": 6, "disagree": 0}, "mean_difference": 0.08, "mean_absolute_difference_as_percent_of_the_mean_size": 1.6, "mean_absolute_difference_in_changes_between_members_as_percent_of_their_mean_size": 5.6}, "r²SCAN against HSE06": {"on_each_member's_sign": {"agree": 4, "disagree": 0}, "on_each_pair's_order": {"agree": 5, "disagree": 0, "too_close_to_tell": 1}, "mean_difference": -0.045, "mean_absolute_difference_as_percent_of_the_mean_size": 0.9, "mean_absolute_difference_in_changes_between_members_as_percent_of_their_mean_size": 7.5}}}, {"quantity": "the formation energy of charge −1, in eV, with atoms exchanged with their elements and the Fermi level at the valence edge of GaN", "methods_and_checks": ["Plane-wave PAW DFT, with waves that fade out about a cutoff of 510 eV and end at 561, the one k-point (¼, ¼, ¼) and 0.01 eV of Gaussian smearing. The meta-GGA r²SCAN and the screened hybrid HSE06 each relaxed all the atoms, at a fixed lattice. Each cell is a periodic stack of 200 to 350 atoms or so, and a charge's images are corrected for in a model of layered dielectrics. Each charge has the lowest form that a search found near that site with the charge kept at the defect. Where a level lies outside the stack's gap, one of its charges is only metastable, and may lie several eV over a form that gives its carrier to the bands. A layer's band edges are calculated apart, in the same functional on a k-mesh, and lined up by the potential at its inner atoms. They are the bulk material's, and lack a thin layer's confinement, though a monolayer's are those of the lone sheet. A crystal's have r²SCAN's shift from spin–orbit coupling, which nothing else has, and a glass's lie in the tails of its bands. Against 10 measured levels of dangling bonds at Si and SiC under SiO₂, HSE06 was 0.58 eV off on average (28% of the gap). That failed our check, as it did no better between like cases than predicting no change. On Si its +1/0 levels were on average 0.31 eV too low (28%), and its 0/−1 levels 0.13 eV too high (12%). On SiC those of a C adatom over a second-layer C, which may not be the measured centre, were 2.01 eV too high (62%). On the hollow site, which was tried afterwards, its +1/0 level was 0.43 eV too low (13%), and its 0/−1 level 0.92 eV too high (28%). Against 46 measured levels of main-group defects in bulk crystals, placed in the middle of such stacks' channels, HSE06 gave a value for 43, and was 0.13 eV off on average (7% of the gap). That missed our marks, but beat predicting no change between like cases. Against 24 measured levels of transition metals placed likewise, HSE06 was 0.18 eV off on average (13% of the gap). That passed our check. Against 9 measured levels in insulators, which are less surely assigned, HSE06 gave a value for 7, and was 0.54 eV off on average (8% of the insulator's calculated gap), mostly too low. That missed our marks, but beat predicting no change between like cases. Against 36 measured valence offsets at insulators, HSE06 was 0.73 eV off on average (36% of their size), mostly too low. That missed our marks, but beat predicting no change between like cases. HSE06's isotropic hyperfine couplings were a median of 22% from 9 measured ones. That missed our marks, but beat predicting no change between like cases. On Al₂O₃ on GaN(0001): The disorder of so small a cell leaves a built-in field of about 0.9 V/nm in the film, in HSE06, which shifts its levels with depth. The Al₂O₃ has partly ordered, following the crystal, with its O in five planes, so it is no true glass, though its band edges are taken as the glass's."], "members": [{"member": "0.8 Å into the amorphous Al₂O₃ from interface 1, the Ga face, (0001), of GaN under Al₂O₃ (at O157, which was bonded to two Al and one Ga)", "note": "In HSE06 these atoms have left their sites in the clean stack, by up to 1.8 Å: in charge +5 and +4, N286, O177, O206 and Al214; in charge +3 and +2, O206. The energies and levels of such a charge include that rearrangement. A cell of twice the area moves HSE06's energy of charge +4 by +0.20 eV, so the values aren't converged to better than that. In a cell of twice the area, charge +4 relaxed to other bonds, which is part of its change there.", "HISS": 6.94, "r²SCAN": 5.71}, {"member": "1.1 Å into the amorphous Al₂O₃ from interface 1, the Ga face, (0001), of GaN under Al₂O₃ (at O154, which was bonded to two Al and one Ga)", "note": "In HSE06 these atoms have left their sites in the clean stack, by up to 3.0 Å: in charge +5 and +4, O153, O267 and Al276; in charge +3, O267. The energies and levels of such a charge include that rearrangement. In charge +3 the atoms ended in different forms in HSE06 and r²SCAN, so part of their difference is one of structure. In a cell of twice the area, charge +3 relaxed to other bonds, which is part of its change there.", "HSE06": 6.27, "HISS": 6.84, "r²SCAN": 5.69}, {"member": "2.7 Å into the amorphous Al₂O₃ from interface 1, the Ga face, (0001), of GaN under Al₂O₃ (at O206, which was bonded to three Al)", "note": "In HSE06 these atoms have left their sites in the clean stack, by up to 2.4 Å: in charge +5, +4, +3 and +2, N286 and O217; in charge +1, N286, O217 and O246. The energies and levels of such a charge include that rearrangement. In charge +2 the atoms ended in different forms in HSE06 and r²SCAN, so part of their difference is one of structure. A cell of twice the area moves HSE06's energy of charge +5 by -0.23 eV, so the values aren't converged to better than that. In HSE06's charge +1 the atoms that have moved or rebonded reach nearly or right across the cell, so that form may need its own periodic images. ", "HSE06": 6.45, "HISS": 7.04, "r²SCAN": 5.92}, {"member": "4.7 Å into the amorphous Al₂O₃ from interface 1, the Ga face, (0001), of GaN under Al₂O₃ (at O207, which was bonded to three Al)", "note": "In HSE06 these atoms have left their sites in the clean stack, by up to 1.8 Å: in charge +5 and +3, N286. The energies and levels of such a charge include that rearrangement. In charge −1 the atoms ended in different forms in HSE06 and r²SCAN, so part of their difference is one of structure.", "HSE06": 6.35, "HISS": 6.96, "r²SCAN": 5.83}]}]}